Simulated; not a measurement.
{"formula": "Nb2O5", "space_group": "P2_12_12_1", "property": "Raman spectrum", "method": {"name": "harmonic modes at Γ, from force constants, Born charges and Raman tensors by perturbation theory in r²SCAN, with Placzek's formula for a powder's areas at 532 nm and 300 K, off resonance", "program": "The DFT code, with our own scripts for the modes, their symmetries and their areas", "known_error": "In our tests on 40 insulators, half of 110 measured Raman lines were met within 1.4%, and nine in ten within 7%; the line of largest area was the one that is measured strongest in 8 of 10 crystals (whose spectra we took from memory), and no efficiency was set against a measured one."}, "notes": ["Strongest means of largest area. Widths aren't calculated, and a narrow line may stand taller.", "Only a few kinds of bond are examined in naming a mode's motion, so it may also stretch others.", "Stability away from Γ wasn't calculated.", "The remaining notes are on the crystal's structure and ground state.", "In a wide-gap oxide of Ti, V, Nb, Ta, Mo or W, the gap in r²SCAN is typically 0 to 15% below the measured edge of absorption, by our tests."], "caution": "The crystal's structure or ground state is in some doubt; see the notes after the results.", "values": {"lines_allowed_by_symmetry": 81, "strongest_line_cm-1": 715, "strongest_line_percent_of_area": 23, "strongest_line_efficiency_1e-9_per_cm_per_sr": 670, "total_efficiency_1e-9_per_cm_per_sr": 3000, "lines": [{"frequency_cm-1": 49, "symmetry": "A", "area_percent_of_strongest": null, "kinetic_energy_and_motion": "Nb 75%, O 25%"}, {"frequency_cm-1": 73, "symmetry": "A", "area_percent_of_strongest": 2, "kinetic_energy_and_motion": "Nb 65%, O 35%"}, {"frequency_cm-1": 90, "symmetry": "B3", "area_percent_of_strongest": "<1", "kinetic_energy_and_motion": "O 74%, Nb 26%"}, {"frequency_cm-1": 94, "symmetry": "B1", "area_percent_of_strongest": 2, "kinetic_energy_and_motion": "Nb 58%, O 42%"}, {"frequency_cm-1": 103, "symmetry": "A", "area_percent_of_strongest": 5, "kinetic_energy_and_motion": "O 63%, Nb 37%"}, {"frequency_cm-1": 103, "symmetry": "B1", "area_percent_of_strongest": 2, "kinetic_energy_and_motion": "Nb 73%, O 27%"}, {"frequency_cm-1": 104, "symmetry": "B2", "area_percent_of_strongest": 1, "kinetic_energy_and_motion": "Nb 75%, O 25%"}, {"frequency_cm-1": 105, "symmetry": "B2", "area_percent_of_strongest": "<1", "kinetic_energy_and_motion": "Nb 58%, O 42%"}, {"frequency_cm-1": 129, "symmetry": "A", "area_percent_of_strongest": 5, "kinetic_energy_and_motion": "Nb 80%, O 20%"}, {"frequency_cm-1": 137, "symmetry": "B3", "area_percent_of_strongest": 4, "kinetic_energy_and_motion": "Nb 76%, O 24%"}, {"frequency_cm-1": 142, "symmetry": "B2", "area_percent_of_strongest": 2, "kinetic_energy_and_motion": "Nb 67%, O 33%"}, {"frequency_cm-1": 146, "symmetry": "B3", "area_percent_of_strongest": 1, "kinetic_energy_and_motion": "Nb 66%, O 34%"}, {"frequency_cm-1": 165, "symmetry": "A", "area_percent_of_strongest": 34, "kinetic_energy_and_motion": "Nb 65%, O 35%"}, {"frequency_cm-1": 170, "symmetry": "B1", "area_percent_of_strongest": "<1", "kinetic_energy_and_motion": "O 56%, Nb 44%"}, {"frequency_cm-1": 173, "symmetry": "B2", "area_percent_of_strongest": 3, "kinetic_energy_and_motion": "O 65%, Nb 35%"}, {"frequency_cm-1": 180, "symmetry": "A", "area_percent_of_strongest": 7, "kinetic_energy_and_motion": "O 51%, Nb 49%"}, {"frequency_cm-1": 180, "symmetry": "B1", "area_percent_of_strongest": "<1", "kinetic_energy_and_motion": "O 51%, Nb 49%"}, {"frequency_cm-1": 184, "symmetry": "B3", "area_percent_of_strongest": "<1", "kinetic_energy_and_motion": "O 71%, Nb 29%"}, {"frequency_cm-1": 185, "symmetry": "B2", "area_percent_of_strongest": "<1", "kinetic_energy_and_motion": "Nb 58%, O 42%"}, {"frequency_cm-1": 194, "symmetry": "A", "area_percent_of_strongest": 4, "kinetic_energy_and_motion": "O 93%"}, {"frequency_cm-1": 205, "symmetry": "B3", "area_percent_of_strongest": "<1", "kinetic_energy_and_motion": "O 62%, Nb 38%"}, {"frequency_cm-1": 210, "symmetry": "B1", "area_percent_of_strongest": "<1", "kinetic_energy_and_motion": "O 76%, Nb 24%"}, {"frequency_cm-1": 220, "symmetry": "B3", "area_percent_of_strongest": 1, "kinetic_energy_and_motion": "O 61%, Nb 39%"}, {"frequency_cm-1": 221, "symmetry": "A", "area_percent_of_strongest": 5, "kinetic_energy_and_motion": "O 53%, Nb 47%"}, {"frequency_cm-1": 226, "symmetry": "B2", "area_percent_of_strongest": 10, "kinetic_energy_and_motion": "O 74%, Nb 26%"}, {"frequency_cm-1": 229, "symmetry": "B3", "area_percent_of_strongest": 2, "kinetic_energy_and_motion": "O 57%, Nb 43%"}, {"frequency_cm-1": 233, "symmetry": "B1", "area_percent_of_strongest": 1, "kinetic_energy_and_motion": "O 66%, Nb 34%"}, {"frequency_cm-1": 237, "symmetry": "B2", "area_percent_of_strongest": 2, "kinetic_energy_and_motion": "O 74%, Nb 26%"}, {"frequency_cm-1": 252, "symmetry": "A", "area_percent_of_strongest": 30, "kinetic_energy_and_motion": "O 81%, Nb 19%"}, {"frequency_cm-1": 255, "symmetry": "B1", "area_percent_of_strongest": 1, "kinetic_energy_and_motion": "O 80%, Nb 20%"}, {"frequency_cm-1": 274, "symmetry": "B1", "area_percent_of_strongest": 2, "kinetic_energy_and_motion": "O 86%"}, {"frequency_cm-1": 275, "symmetry": "B2", "area_percent_of_strongest": 5, "kinetic_energy_and_motion": "O 74%, Nb 26%"}, {"frequency_cm-1": 286, "symmetry": "B3", "area_percent_of_strongest": "<1", "kinetic_energy_and_motion": "O 77%, Nb 23%"}, {"frequency_cm-1": 287, "symmetry": "A", "area_percent_of_strongest": 6, "kinetic_energy_and_motion": "O 92%"}, {"frequency_cm-1": 293, "symmetry": "A", "area_percent_of_strongest": 4, "kinetic_energy_and_motion": "O 70%, Nb 30%"}, {"frequency_cm-1": 296, "symmetry": "B2", "area_percent_of_strongest": "<1", "kinetic_energy_and_motion": "O 72%, Nb 28%"}, {"frequency_cm-1": 298, "symmetry": "B3", "area_percent_of_strongest": 2, "kinetic_energy_and_motion": "O 71%, Nb 29%"}, {"frequency_cm-1": 304, "symmetry": "B2", "area_percent_of_strongest": 1, "kinetic_energy_and_motion": "O 97%"}, {"frequency_cm-1": 307, "symmetry": "B1", "area_percent_of_strongest": "<1", "kinetic_energy_and_motion": "O 62%, Nb 38%"}, {"frequency_cm-1": 336, "symmetry": "B3", "area_percent_of_strongest": "<1", "kinetic_energy_and_motion": "O 75%, Nb 25%"}, {"frequency_cm-1": 338, "symmetry": "B1", "area_percent_of_strongest": "<1", "kinetic_energy_and_motion": "O 79%, Nb 21%"}, {"frequency_cm-1": 363, "symmetry": "A", "area_percent_of_strongest": 12, "kinetic_energy_and_motion": "O 94%"}, {"frequency_cm-1": 364, "symmetry": "B3", "area_percent_of_strongest": "<1", "kinetic_energy_and_motion": "O 89%"}, {"frequency_cm-1": 371, "symmetry": "B1", "area_percent_of_strongest": 2, "kinetic_energy_and_motion": "O 68%, Nb 32%"}, {"frequency_cm-1": 375, "symmetry": "B2", "area_percent_of_strongest": 1, "kinetic_energy_and_motion": "O 93%"}, {"frequency_cm-1": 378, "symmetry": "A", "area_percent_of_strongest": 15, "kinetic_energy_and_motion": "O 98%"}, {"frequency_cm-1": 391, "symmetry": "B2", "area_percent_of_strongest": "<1", "kinetic_energy_and_motion": "O 88%"}, {"frequency_cm-1": 391, "symmetry": "B1", "area_percent_of_strongest": "<1", "kinetic_energy_and_motion": "O 93%"}, {"frequency_cm-1": 415, "symmetry": "B3", "area_percent_of_strongest": 5, "kinetic_energy_and_motion": "O 94%"}, {"frequency_cm-1": 434, "symmetry": "A", "area_percent_of_strongest": 11, "kinetic_energy_and_motion": "O 85%"}, {"frequency_cm-1": 440, "symmetry": "B3", "area_percent_of_strongest": "<1", "kinetic_energy_and_motion": "O 80%, Nb 20%"}, {"frequency_cm-1": 452, "symmetry": "B1", "area_percent_of_strongest": 2, "kinetic_energy_and_motion": "O 65%, Nb 35%; stretches Nb–O"}, {"frequency_cm-1": 458, "symmetry": "B2", "area_percent_of_strongest": 2, "kinetic_energy_and_motion": "O 77%, Nb 23%; stretches Nb–O"}, {"frequency_cm-1": 468, "symmetry": "B1", "area_percent_of_strongest": 1, "kinetic_energy_and_motion": "O 85%, Nb 15%"}, {"frequency_cm-1": 472, "symmetry": "B2", "area_percent_of_strongest": 2, "kinetic_energy_and_motion": "O 86%; stretches Nb–O"}, {"frequency_cm-1": 474, "symmetry": "A", "area_percent_of_strongest": 8, "kinetic_energy_and_motion": "O 72%, Nb 28%; stretches Nb–O"}, {"frequency_cm-1": 476, "symmetry": "B3", "area_percent_of_strongest": "<1", "kinetic_energy_and_motion": "O 71%, Nb 29%"}, {"frequency_cm-1": 492, "symmetry": "A", "area_percent_of_strongest": 21, "kinetic_energy_and_motion": "O 84%, Nb 16%; stretches Nb–O"}, {"frequency_cm-1": 493, "symmetry": "B2", "area_percent_of_strongest": "<1", "kinetic_energy_and_motion": "O 83%, Nb 17%"}, {"frequency_cm-1": 543, "symmetry": "B3", "area_percent_of_strongest": "<1", "kinetic_energy_and_motion": "O 96%; stretches Nb–O"}, {"frequency_cm-1": 547, "symmetry": "A", "area_percent_of_strongest": 13, "kinetic_energy_and_motion": "O 90%; stretches Nb–O"}, {"frequency_cm-1": 552, "symmetry": "B1", "area_percent_of_strongest": "<1", "kinetic_energy_and_motion": "O 93%; stretches Nb–O"}, {"frequency_cm-1": 570, "symmetry": "B2", "area_percent_of_strongest": "<1", "kinetic_energy_and_motion": "O 87%; stretches Nb–O"}, {"frequency_cm-1": 591, "symmetry": "A", "area_percent_of_strongest": 40, "kinetic_energy_and_motion": "O 89%; stretches Nb–O"}, {"frequency_cm-1": 595, "symmetry": "B3", "area_percent_of_strongest": 2, "kinetic_energy_and_motion": "O 89%; stretches Nb–O"}, {"frequency_cm-1": 602, "symmetry": "B1", "area_percent_of_strongest": "<1", "kinetic_energy_and_motion": "O 76%, Nb 24%; stretches Nb–O"}, {"frequency_cm-1": 623, "symmetry": "B3", "area_percent_of_strongest": "<1", "kinetic_energy_and_motion": "O 80%, Nb 20%; stretches Nb–O"}, {"frequency_cm-1": 625, "symmetry": "B1", "area_percent_of_strongest": "<1", "kinetic_energy_and_motion": "O 87%; stretches Nb–O"}, {"frequency_cm-1": 635, "symmetry": "B2", "area_percent_of_strongest": 2, "kinetic_energy_and_motion": "O 91%; stretches Nb–O"}, {"frequency_cm-1": 648, "symmetry": "A", "area_percent_of_strongest": 17, "kinetic_energy_and_motion": "O 88%; stretches Nb–O"}, {"frequency_cm-1": 686, "symmetry": "B3", "area_percent_of_strongest": 3, "kinetic_energy_and_motion": "O 80%, Nb 20%; stretches Nb–O"}, {"frequency_cm-1": 692, "symmetry": "B2", "area_percent_of_strongest": 8, "kinetic_energy_and_motion": "O 82%, Nb 18%; stretches Nb–O"}, {"frequency_cm-1": 715, "symmetry": "A", "area_percent_of_strongest": 100, "kinetic_energy_and_motion": "O 85%, Nb 15%; stretches Nb–O"}, {"frequency_cm-1": 731, "symmetry": "B1", "area_percent_of_strongest": 3, "kinetic_energy_and_motion": "O 83%, Nb 17%; stretches Nb–O"}, {"frequency_cm-1": 826, "symmetry": "B1", "area_percent_of_strongest": "<1", "kinetic_energy_and_motion": "O 96%; stretches Nb–O"}, {"frequency_cm-1": 865, "symmetry": "B3", "area_percent_of_strongest": 2, "kinetic_energy_and_motion": "O 94%; stretches Nb–O"}, {"frequency_cm-1": 905, "symmetry": "A", "area_percent_of_strongest": 9, "kinetic_energy_and_motion": "O 96%; stretches Nb–O"}, {"frequency_cm-1": 913, "symmetry": "B2", "area_percent_of_strongest": 2, "kinetic_energy_and_motion": "O 91%; stretches Nb–O"}, {"frequency_cm-1": 914, "symmetry": "B3", "area_percent_of_strongest": 1, "kinetic_energy_and_motion": "O 90%; stretches Nb–O"}, {"frequency_cm-1": 926, "symmetry": "B2", "area_percent_of_strongest": 2, "kinetic_energy_and_motion": "O 94%; stretches Nb–O"}, {"frequency_cm-1": 932, "symmetry": "B1", "area_percent_of_strongest": "<1", "kinetic_energy_and_motion": "O 97%; stretches Nb–O"}], "optical_modes_by_where_symmetry_allows_them": {"Raman": "21A", "Raman and infrared": "20B1 + 20B2 + 20B3"}, "mean_electronic_permittivity": 4.55}, "structure": {"cell": {"a": 5.068, "b": 7.406, "c": 10.91}, "sites": [["Nb", "4a", 0.0796, 0.052, 0.2429], ["Nb", "4a", 0.1646, 0.5891, 0.9549], ["O", "4a", 0.0141, -0.0144, 0.4144], ["O", "4a", 0.0583, 0.3087, 0.5464], ["O", "4a", 0.1034, 0.0108, 0.6849], ["O", "4a", 0.1373, 0.6142, 0.3907], ["O", "4a", 0.1161, 0.3027, 0.2927]], "relaxed_in": "r²SCAN", "starting_structure": "a calculated one from the Materials Project"}, "ground_state": {"method": "r²SCAN", "program": "dft", "energy_above_hull_meV_per_atom": 66, "magnetic_order": "none"}, "notes_on_the_results": {"notes": ["Its lines under 50 cm⁻¹ aren't counted among the strongest, in the shares or in the efficiencies. They lie close to the laser's own line, and their areas go nearly as the inverse square of an unsure frequency. As calculated, and in percent of the strongest line above 50 cm⁻¹, the area is 3 at 49 cm⁻¹.", "In the vibration at 715 cm⁻¹, with the largest move of an atom taken as 0.1 Å, the first-order changes of length include −0.09 to +0.12 Å for Nb–O (1.79 to 2.13 Å long, and changing most at 1.79).", "For the three strongest lines above 50 cm⁻¹, the sites with at least 15% of the kinetic energy are: O3 (35%) and O1 (35%) in the A line at 715 cm⁻¹; O2 (54%) and O4 (21%) in the A line at 591 cm⁻¹; Nb2 (48%) and Nb1 (18%) in the A line at 165 cm⁻¹. An element's sites are numbered in the structure's order.", "Polar modes are given at their transverse frequencies, with only the Raman area that is scattered within about 15 cm⁻¹ of those. Their longitudinal and oblique waves scatter at other frequencies, up to 968 cm⁻¹, and are left out of the lines, the total and the shares.", "The remaining notes are on the crystal's structure and ground state.", "The crystal's relaxation moved far from the starting structure.", "The crystal lies 66 meV per atom above another structure of this formula, a measured one (COD 1528678) in space group C2/c."]}, "run_times": {"this_property": ["r²SCAN DFPT Γ-point phonons, permittivity and Born charges with their ground state (28 atoms, 45 k-points, further k-points of its own for the field's response): 99 s on 16 vCPUs (AMD EPYC).", "r²SCAN DFPT Raman tensors and χ⁽²⁾ with their ground state (28 atoms, 18 k-points, 72-point k-mesh for the density and further k-points of its own for the field's response): 1.9 min on 16 vCPUs (AMD EPYC).", "Together these used 56 vCPU-minutes."]}}